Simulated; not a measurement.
{"formula": "Cr3SnN", "space_group": "P-4m2", "property": "shifts of the vibrations at Γ with pressure", "method": {"name": "harmonic modes at Γ, from force constants by displacements in r²SCAN, in cells with 2% less and more volume, with the shape and atoms relaxed, in the same magnetic order", "program": "The DFT code, with our own scripts for the modes and their slopes", "known_error": "In our only test on a metal, Sb, the slope was nearly twice the measured one, while in 14 insulators without moments, half of 62 measured slopes, all under 10 cm⁻¹ per GPa, were met within 0.4."}, "notes": ["A Grüneisen parameter is −d ln ν/d ln V, and a slope is that times the frequency over the bulk modulus, both at zero pressure and 0 K.", "In our tests, two codes' Grüneisen parameters differed by up to 0.15 for lines above 170 cm⁻¹, and mostly by up to 0.4 for those from 90 to 150, and none under 90 was compared. For a line near 90 cm⁻¹ that pressure softens fast, they were −5.9 and −4.4.", "In our tests on 20 non-magnetic metals in r²SCAN, 1.5 times the k-points along each axis changed the highest line's Grüneisen parameter by 3% or less in 18, and by 10 and 14% in the other two.", "The k-points can move a metal's low modes far: in our tests a denser mesh raised one by half in one metal, and made a large imaginary one real in another.", "The values leave out spin–orbit coupling.", "The remaining notes are on the crystal's structure and ground state.", "A non-collinear magnetic order, of which none was calculated, may be lower.", "r²SCAN can give a metal moments that are too large, or that the real one lacks, and can choose the wrong order.", "r²SCAN's large moments on Cr made several metals' volumes over 5% too large in our tests.", "r²SCAN puts the magnetic metals Cr, Fe and Co too low in energy beside many of their compounds, so this crystal's energy above the hull may be too high."], "caution": "Some of these results are doubtful; see the notes after them.", "values": {"highest_mode_slope_cm-1_per_GPa": 6.9, "highest_mode_gruneisen_parameter": 1.42, "least_gruneisen_parameter_of_modes_from_50_cm-1": 1.12, "modes": [{"frequency_cm-1": 120, "symmetry": "E", "allowed_in": "Raman and infrared", "gruneisen_parameter": 1.4, "slope_cm-1_per_GPa": 1.5, "kinetic_energy_and_motion": "Cr 78%, Sn 17%"}, {"frequency_cm-1": 152, "symmetry": "A1", "allowed_in": "Raman", "gruneisen_parameter": 1.4, "slope_cm-1_per_GPa": 1.8, "kinetic_energy_and_motion": "Cr 100%"}, {"frequency_cm-1": 171, "symmetry": "B2", "allowed_in": "Raman and infrared", "gruneisen_parameter": 1.35, "slope_cm-1_per_GPa": 2.0, "kinetic_energy_and_motion": "Sn 55%, Cr 39%"}, {"frequency_cm-1": 176, "symmetry": "E", "allowed_in": "Raman and infrared", "gruneisen_parameter": 1.25, "slope_cm-1_per_GPa": 1.9, "kinetic_energy_and_motion": "Cr 66%, Sn 33%"}, {"frequency_cm-1": 222, "symmetry": "E", "allowed_in": "Raman and infrared", "gruneisen_parameter": 1.12, "slope_cm-1_per_GPa": 2.2, "kinetic_energy_and_motion": "Cr 88%"}, {"frequency_cm-1": 231, "symmetry": "B2", "allowed_in": "Raman and infrared", "gruneisen_parameter": 1.13, "slope_cm-1_per_GPa": 2.3, "kinetic_energy_and_motion": "Cr 88%"}, {"frequency_cm-1": 468, "symmetry": "E", "allowed_in": "Raman and infrared", "gruneisen_parameter": 1.89, "slope_cm-1_per_GPa": 7.7, "kinetic_energy_and_motion": "N 86%; stretches Cr–N"}, {"frequency_cm-1": 556, "symmetry": "B2", "allowed_in": "Raman and infrared", "gruneisen_parameter": 1.42, "slope_cm-1_per_GPa": 6.9, "kinetic_energy_and_motion": "N 81%, Cr 19%; stretches Cr–N"}], "bulk_modulus_GPa": 115, "percent_change_of_axes_for_1_percent_of_volume": {"a": 0.36, "c": 0.28}}, "structure": {"cell": {"a": 4.145, "c": 4.035}, "sites": [["Cr", "1a", 0, 0, 0], ["Cr", "2g", 0, 0.5, 0.4602], ["Sn", "1b", 0.5, 0.5, 0], ["N", "1d", 0, 0, 0.5]], "relaxed_in": "r²SCAN", "starting_structure": "a calculated one from the Materials Project"}, "ground_state": {"method": "r²SCAN", "program": "dft", "energy_above_hull_meV_per_atom": 103, "magnetic_order": "antiferromagnetic", "kind_of_order_is_decided_in_this_method": false}, "notes_on_the_results": {"notes": ["If it's really a metal, free electrons largely hide the infrared lines.", "A separate calculation of its harmonic spectrum, by frozen waves, found no imaginary mode at its own wavevectors.", "The remaining notes are on the crystal's structure and ground state.", "The crystal's relaxation began in space group Pm-3m with 5 atoms in the primitive cell, and didn't keep that symmetry.", "The magnetic order is undecided, since the lowest states are too close to rank with confidence."]}, "run_times": {"this_property": ["r²SCAN relaxation in a fixed cell, 5 runs (10 atoms, 648 k-points, spin-polarised): from 15 s (1 step) to 22 s (2 steps) on 16 vCPUs (AMD EPYC), summing to 90 s.", "r²SCAN finite-difference Γ-point phonons with their ground state, 3 runs (10 atoms, 648 k-points, spin-polarised): 13 to 14 min each on 16 vCPUs (AMD EPYC), summing to 41 min.", "Together these used 11 vCPU-hours."]}}